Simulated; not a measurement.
{"formula": "Rb2MgP2Se6", "space_group": "P2_1/c", "property": "relaxed structure and formation energy", "method": {"name": "r²SCAN+rVV10", "program": "dft"}, "notes": ["A learned potential took the relaxation's first steps, and DFT finished it. No distortion of lower symmetry was looked for, except any that an order of spins or orbitals brings, so the crystal may be unstable against one.", "The hull is built from a list of measured and predicted phases of these elements, in the same method. Most of those were relaxed by a learned potential and then loosely by DFT, which in a few left the potential's cell as it was.", "A label such as Se1 counts that element's sites, in the structure's order.", "Our list of phases has no other structure of this formula, so none was compared.", "The gap in r²SCAN+rVV10 is typically 20 to 30% too narrow, by our tests."], "values": {"formation_energy_eV_per_atom": -0.884, "energy_above_hull_meV_per_atom": 0, "cohesive_energy_eV_per_atom": 3.32, "band_gap_eV": 2.3, "gap_is_direct": false, "least_direct_gap_eV": 2.45, "density_g_per_cm3": 3.86, "volume_Å3_per_atom": 28.55, "magnetic_order": "none", "dimensions_of_bonding": 3, "is_polar": false, "nearest_neighbours_Å": {"P–Se": 2.18, "Mg–Se": 2.74, "Rb–Se": 3.46}, "neighbours": {"Rb": "10 Se at 3.46 to 4.00 Å [1 more Se at 4.32 Å]", "Mg": "6 Se (4 at 2.74 and 2 at 2.82 Å) [MgSe₆ octahedron, angles 80 to 100°]", "P": "3 Se at 2.18 Å and 1 P at 2.25 Å", "Se1": "1 P at 2.18 Å, 1 Mg at 2.74 Å and 3 Rb (1 at 3.46, 1 at 3.79 and 1 at 3.87 Å)", "Se2": "1 P at 2.18 Å, 1 Mg at 2.82 Å and 4 Rb at 3.55 to 4.00 Å", "Se3": "1 P at 2.18 Å, 1 Mg at 2.74 Å and 3 Rb (1 at 3.53, 1 at 3.60 and 1 at 3.66 Å)"}, "shortest_distances_of_other_pairs_Å": {"Mg–P": 3.11, "Rb–P": 4.06}, "lowest_mixture_of_other_formulas": [{"formula": "Rb4P2Se6", "space_group": "P2_1/c", "share_of_atoms": 0.545, "formation_energy_eV_per_atom": -0.981, "structure_is_by_analogy": true}, {"formula": "Mg2P2Se6", "space_group": "R-3", "share_of_atoms": 0.455, "formation_energy_eV_per_atom": -0.729, "structure_is_from": "the Materials Project"}], "energy_above_that_mixture_meV_per_atom": -17}, "structure": {"cell": {"a": 6.491, "b": 12.678, "c": 9.267, "beta": 124.54}, "sites": [["Rb", "4e", 0.2875, 0.1786, 0.5222], ["Mg", "2a", 0, 0, 0], ["P", "4e", 0.3485, 0.5393, 0.3747], ["Se", "4e", 0.0435, 0.0748, 0.7413], ["Se", "4e", 0.2294, 0.6746, 0.4561], ["Se", "4e", 0.4658, 0.0744, 0.2549]], "relaxed_in": "r²SCAN+rVV10", "before_relaxation": {"source": "a guess, made by putting other elements into another crystal's structure, and relaxing or resizing it with learned potentials", "space_group": "P2_1/c", "cell": {"a": 6.527, "b": 12.937, "c": 9.411, "beta": 123.86}, "sites": [["Rb", "4e", 0.2936, 0.1786, 0.5241], ["Mg", "2a", 0, 0, 0], ["P", "4e", 0.3509, 0.5371, 0.3757], ["Se", "4e", 0.0541, 0.077, 0.7493], ["Se", "4e", 0.2221, 0.6694, 0.4501], ["Se", "4e", 0.463, 0.0717, 0.2516]]}}, "notes_on_the_results": {"notes": ["Through its 6 Se, Mg shares edges with 2 P, and corners with 2 P. Through its 3 Se, P shares an edge with 1 Mg, and a corner with 1 Mg. That count leaves out Rb.", "The formation energy is relative to bcc Rb, hcp Mg, black P (measured enthalpies usually start from red P or else from white P, which lies higher) and trigonal Se.", "The relaxed crystal is itself among the listed phases, one built by analogy with a form of K₂MgP₂Se₆.", "No moments survive from a start with parallel spins.", "The band gap is indirect, from Γ to a point near k = (0.19, 0, −0.6). The least direct gap lies at a point near k = (0.2, 0, −0.41). Here k is in the reciprocal axes of the conventional cell."], "on_the_method": {"known_error": "On compounds with a large volume per atom in our tests, it missed measured formation enthalpies by 0.06 eV per atom and volumes by 1.7% on average. Its competing phases and elements may have used any of our builds. Put on one zero, their energies agreed within 0.13 meV per atom in nine of ten, but about one magnetic run in fifty ended in another state."}}, "run_times": {"relaxation_and_ground_state": ["The learned potential PET-MAD, first guess at the structure, which DFT may not use (22 atoms): 11 s on 4 vCPUs (AMD EPYC).", "r²SCAN+rVV10 single point, 2 runs (22 atoms): 8 s (20 k-points, spin-polarised) and 24 s (60 k-points) on 16 vCPUs.", "r²SCAN+rVV10 relaxation (22 atoms, 20 k-points, 7 steps): 12 s on 16 vCPUs (AMD EPYC).", "r²SCAN+rVV10 single point with band energies, 3 runs (22 atoms, 18 k-points): from 16 s (bands at 10 k-points) to 38 s (bands at 58 k-points) on 16 vCPUs (Intel Xeon), summing to 71 s.", "Together these used 31 vCPU-minutes."]}}